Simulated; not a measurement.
{"formula": "InGa2AlSe6", "space_group": "C2/c", "property": "effective masses", "method": {"name": "r²SCAN+rVV10 without spin–orbit coupling or phonons, as the bare bands' conductivity masses, averaged over each edge's carriers at 300 K", "program": "The DFT code and BoltzTraP2 26.3.1", "known_error": "In our tests against HSE06 with spin–orbit coupling, r²SCAN's mean masses were 8% off for the electrons of 12 semiconductors and 13% off for the holes of nine, which were mostly too light."}, "notes": ["A carrier's mass is the harmonic mean over directions.", "The distance to the next band is the least at one k-point, among the states within 0.1 eV of the edge.", "Spin–orbit coupling on its heavy atoms can change the masses markedly."], "caution": "The crystal's structure or ground state is in some doubt; see the notes after the results.", "values": {"electron_mass_mₑ": 0.13, "electron_masses_by_direction_mₑ": {"at 6° from the normal to the bc plane": 0.11, "along b": 0.14, "at 6° from c": 0.15}, "electron_density_of_states_mass_mₑ": 0.13, "effective_density_of_conduction_states_at_300_K_per_cm3": 1.1e+18, "conduction_bottom_at": "Γ", "distance_to_the_next_conduction_band_eV": 1.1, "hole_mass_mₑ": 0.62, "hole_masses_by_direction_mₑ": {"at 6° from the normal to the bc plane": 0.24, "along b": 2.6, "at 6° from c": 4.7}, "hole_density_of_states_mass_mₑ": 2.2, "effective_density_of_valence_states_at_300_K_per_cm3": 8.1e+19, "valence_top_at": "Γ", "distance_to_the_next_valence_band_eV": 0.06}, "structure": {"cell": {"a": 12.575, "b": 11.524, "c": 6.67, "beta": 102.33}, "sites": [["In", "4e", 0, 0.2362, 0.25], ["Ga", "8f", 0.19, 0.0931, 0.7989], ["Al", "4e", 0, 0.6001, 0.25], ["Se", "8f", 0.1093, 0.4219, 0.1161], ["Se", "8f", 0.132, 0.2696, 0.6188], ["Se", "8f", 0.1292, 0.0788, 0.1113]], "relaxed_in": "r²SCAN+rVV10", "starting_structure": "a calculated one from the Alexandria database"}, "ground_state": {"method": "r²SCAN+rVV10", "program": "dft", "energy_above_hull_meV_per_atom": 68, "magnetic_order": "none"}, "notes_on_the_results": {"notes": ["The remaining notes are on the crystal's structure and ground state.", "The crystal's relaxation moved far from the starting structure.", "At its size, the gap in r²SCAN+rVV10 is typically 20 to 40% too narrow, by our tests, and can be under half the real one."]}, "run_times": {"this_property": ["r²SCAN+rVV10 single point with band energies, 7 runs (20 atoms, 48 k-points): from 10 s (bands at 1 k-point) to 94 s (bands at 273 k-points) on 16 vCPUs, summing to 6.1 min.", "BoltzTraP2, band interpolation and Boltzmann transport (20 atoms, 4 bands, 803 irreducible k-points): 22 s on 4 vCPUs (AMD EPYC).", "Together these used 1.7 vCPU-hours."]}}